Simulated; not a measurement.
{"formula": "CaPdPb", "space_group": "P-62m", "property": "orbital make-up of the electronic states", "method": {"name": "r²SCAN, with Löwdin's projections of the states", "program": "our DFT code", "known_error": "In our tests on 61 crystals, our DFT code and VASP agreed within 0.05 eV on a centre and 1 point on a share nine times in ten, but another choice of orbitals often changes a share by 10 to 60% of itself, and typically moves a centre by 0.1 eV, or by 0.3 for an early metal's d and 0.7 for a metal's p."}, "notes": ["Our DFT code projects the states on free atoms' orbitals, made orthogonal by Löwdin's method, and our own script averages over energy, so counts and shares are approximate.", "A shell's centre is the mean energy of the middle 80% of its filled states, over all its element's atoms, and its marks are the means around their 10% and 90% points. Its count includes its share of the bonds, so a formally empty shell has one too.", "Energies are from the Fermi level, and states are counted down to −12 eV, or −17 for Pb 6s and Pb 6p. A shell may have gaps between its marks, so its centre is a mean and needn't be a level. Weight in a distant band can pull a mark far out, and the centre too.", "Densities of states are of both spins, and are converged to about 5%, except beside narrow peaks and in dips. Those at the Fermi level are averaged over about 0.1 eV, so beside a steep edge they take in its tail.", "The rest of the states lies in shells that aren't named, such as most elements' outer s, or in no orbital, as between the atoms. Most metals' empty p shells aren't projected on, so their neighbours' counts and shares take in part of that weight.", "The empty d shell of Ca is projected on for the shares, and not for the counts.", "The d shell of Ca is wide enough to take in part of the neighbours' states, so its weight at the Fermi level can be too high.", "These states are calculated without spin–orbit coupling, which would split Pb 6p.", "The remaining notes are on the crystal's structure and ground state.", "A real form can lie above another if it is made at high pressure or temperature. DFT can also misrank two forms, as r²SCAN puts rutile above anatase, and hcp Co above bcc."], "caution": "The crystal's structure or ground state is in some doubt; see the notes after the results.", "values": {"filled_shells": {"Pd 4d": {"electrons_per_atom": 9.5, "centre_eV": -2.88, "lower_mark_eV": -3.8, "upper_mark_eV": -1.9}, "Pb 6s": {"electrons_per_atom": 1.7, "centre_eV": -8.76, "lower_mark_eV": -9.9, "upper_mark_eV": -4.1}, "Pb 6p": {"electrons_per_atom": 3.1, "centre_eV": -2.32, "lower_mark_eV": -4.3, "upper_mark_eV": -0.4}}, "states_at_the_fermi_level_per_eV_per_atom": 0.48, "mean_states_per_eV_per_atom_in_ranges_from_the_fermi_level": {"−1.5 to 0 eV": 0.48, "−0.3 to 0 eV": 0.42, "0 to 0.3 eV": 0.35, "0 to 1.5 eV": 0.37}, "shares_at_the_fermi_level_percent": {"Pb 6p": 54, "Ca 3d": 25, "Pd 4d": 11, "Pb 6s": 2, "the rest": 8}, "states_at_the_fermi_level_per_eV_per_atom_of_its_element": {"Ca 3d": 0.36, "Pd 4d": 0.16, "Pb 6s": 0.025, "Pb 6p": 0.78}}, "structure": {"cell": {"a": 7.925, "c": 3.842}, "sites": [["Ca", "3f", 0.3977, 0, 0], ["Pd", "1a", 0, 0, 0], ["Pd", "2d", "1/3", "2/3", 0.5], ["Pb", "3g", 0.7283, 0, 0.5]], "relaxed_in": "r²SCAN", "starting_structure": "a measured one from the Crystallography Open Database"}, "ground_state": {"method": "r²SCAN", "program": "our DFT code", "energy_above_hull_meV_per_atom": 6, "magnetic_order": "none"}, "notes_on_the_results": {"notes": ["Within 1.5 eV of the Fermi level the density of states, per eV and atom and averaged over about 0.1 eV, is highest (0.71) at −1.30 eV. Within 1.5 eV of the Fermi level it is lowest (0.31) at +1.20 eV.", "The remaining notes are on the crystal's structure and ground state.", "The crystal lies 6 meV per atom above another structure of this formula, one from the Materials Project in space group Pnma."]}, "run_times": {"this_property": ["Our DFT code, r²SCAN single point with density of states, 2 runs (9 atoms, 225 k-points, 1,700-point k-mesh for the density of states): 26 to 30 s each on 16 vCPUs (AMD EPYC).", "Of these, the runs added for the analysis of the shells (methods run: r²SCAN) used 6.9 vCPU-minutes.", "Of these, the runs added for the analysis of the Fermi level (methods run: r²SCAN) used 8.0 vCPU-minutes.", "A calculation may also rest on runs that weren't added for it."]}}